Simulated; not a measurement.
{"formula": "Na2HgZnF8", "space_group": "P-1", "property": "a calculation that gave no result", "of": {"calculation": "a fit to the energies of spin orders", "settings": {"transition": "Néel"}}, "method": {"name": "a fit to the energies of spin orders, for the crystal as relaxed in r²SCAN", "program": "The DFT code for the ground state"}, "notes": ["The remaining notes are on the crystal's structure and ground state.", "r²SCAN can choose the wrong magnetic order, or give one to a crystal that really has none."], "caution": "The crystal's structure or ground state is in some doubt; see the notes after the results.", "structure": {"cell": {"a": 4.903, "b": 4.956, "c": 6.901, "alpha": 85.94, "beta": 86.52, "gamma": 86.52}, "sites": [["Na", "2i", 0.5028, 0.4985, 0.264], ["Hg", "1a", 0, 0, 0], ["Zn", "1b", 0, 0, 0.5], ["F", "2i", 0.1683, 0.2034, 0.2949], ["F", "2i", 0.1689, 0.1892, 0.7449], ["F", "2i", 0.2894, 0.7463, 0.4949], ["F", "2i", 0.3148, 0.7131, 0.9985]], "relaxed_in": "r²SCAN", "starting_structure": "a calculated one from the Alexandria database"}, "ground_state": {"method": "r²SCAN", "program": "dft", "energy_above_hull_meV_per_atom": 32, "magnetic_order": "antiferromagnetic"}, "notes_on_the_results": {"notes": ["The calculation in r²SCAN gave no ordering temperature. The couplings were to be fitted to the energies of collinear orders. 14 runs were made, in cells of up to 24 atoms, of which 7 are left out, for moments that changed their sizes or directions. The k-meshes have 54 to 108 points. That leaves too few to fix the couplings, so there are no values. Spins that turn over or change size with their order don't follow a Heisenberg model.", "The remaining notes are on the crystal's structure and ground state.", "In r²SCAN, a gap as narrow as this crystal's is often half the real one, or less."]}, "run_times": {"this_calculation": ["r²SCAN single point, 14 runs (spin-polarised): from 10 s (12 atoms, 108 k-points) to 30 s (24 atoms, 72 k-points) on 16 vCPUs (Intel Xeon), summing to 4.0 min."]}}